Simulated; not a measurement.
{"formula": "Pd6Ag3Ge", "space_group": "P2_1/m", "property": "electric field gradients and quadrupole couplings", "method": {"name": "r²SCAN", "program": "our DFT code", "known_error": "In our tests on 74 crystals, 83 quadrupole couplings of various elements lay typically 10% from the measured ones, and within 25% four times in five, though small ones can be far off."}, "notes": ["The gradients are for atoms at rest. Vzz is the tensor's principal value of largest size. A coupling is the size of eQVzz/h, for the isotope's tabulated quadrupole moment Q (Stone, IAEA, INDC(NDS)-0833, 2021). A site's number counts its element's sites in the structure's order."], "caution": "Some of these results are doubtful; see the notes after them.", "values": {"sites": {"Pd1": {"Vzz_1e21_V_per_m2": 4.62, "asymmetry": 0.25, "isotope": "105Pd", "quadrupole_coupling_size_MHz": 73.7, "highest_NQR_line_MHz": 21.8}, "Pd2": {"Vzz_1e21_V_per_m2": -2.79, "asymmetry": 0.62, "isotope": "105Pd", "quadrupole_coupling_size_MHz": 44.6, "highest_NQR_line_MHz": 12.6}, "Pd3": {"Vzz_1e21_V_per_m2": -3.56, "asymmetry": 0.27, "isotope": "105Pd", "quadrupole_coupling_size_MHz": 56.9, "highest_NQR_line_MHz": 16.8}, "Pd4": {"Vzz_1e21_V_per_m2": 1.29, "asymmetry": 0.13, "isotope": "105Pd", "quadrupole_coupling_size_MHz": 20.6, "highest_NQR_line_MHz": 6.15}, "Pd5": {"Vzz_1e21_V_per_m2": 4.88, "asymmetry": 0.49, "isotope": "105Pd", "quadrupole_coupling_size_MHz": 77.9, "highest_NQR_line_MHz": 22.4}, "Pd6": {"Vzz_1e21_V_per_m2": -3.53, "asymmetry": 0.31, "isotope": "105Pd", "quadrupole_coupling_size_MHz": 56.4, "highest_NQR_line_MHz": 16.6}, "Ag1": {"Vzz_1e21_V_per_m2": 1.12, "asymmetry": 0.97}, "Ag2": {"Vzz_1e21_V_per_m2": 1.08, "asymmetry": 0.83}, "Ag3": {"Vzz_1e21_V_per_m2": 1.42, "asymmetry": 0.02}, "Ge": {"Vzz_1e21_V_per_m2": -3.84, "asymmetry": 0.97, "isotope": "73Ge", "quadrupole_coupling_size_MHz": 18.2, "highest_NQR_line_MHz": 2.79}}}, "structure": {"cell": {"a": 8.64, "b": 4.049, "c": 8.992, "beta": 95.56}, "sites": [["Pd", "2e", 0.0418, 0.25, 0.3909], ["Pd", "2e", 0.1621, 0.25, 0.6826], ["Pd", "2e", 0.2295, 0.25, 0.9853], ["Pd", "2e", 0.4544, 0.25, 0.5962], ["Pd", "2e", 0.6425, 0.25, 0.2081], ["Pd", "2e", 0.8994, 0.25, 0.8455], ["Ag", "2e", 0.3349, 0.25, 0.2881], ["Ag", "2e", 0.5587, 0.25, 0.9027], ["Ag", "2e", 0.7537, 0.25, 0.517], ["Ge", "2e", 0.911, 0.25, 0.1374]], "relaxed_in": "r²SCAN", "starting_structure": "a calculated one from the Alexandria database"}, "ground_state": {"method": "r²SCAN", "program": "our DFT code", "energy_above_hull_meV_per_atom": 19, "magnetic_order": "none"}, "notes_on_the_results": {"notes": ["By Löwdin's projections, Ge's p orbital along the axis of Vzz holds 0.93 electrons, and the two across it 0.87 each on average. These counts move charge from anions to cations, so they compare only between sites with like neighbours, and to about 0.03 electron. In our tests an imbalance of under 0.2 electron followed the gradient poorly.", "The gradient at Pd1, Pd2, Pd3, Pd4, Pd5 and Pd6 is what is left of large parts that cancel. In our repeats of gradients over 0.3 × 10²¹ V/m² that passed our other checks, our DFT code's and VASP's sizes differed by over a quarter at 3 of 36 sites of Pd and 12 of 55 of Pt.", "At Pd1, Pd2, Pd3, Pd4, Pd5, Pd6, Ag1, Ag2 and Ag3, a coarser mesh of k-points may change the gradient by up to a quarter, or by 0.04 × 10²¹ V/m² where it is small.", "Where the asymmetry is near 1, Vzz's sign and axis say little."]}, "run_times": {"this_property": ["Our DFT code, r²SCAN single point with electric field gradients, 2 runs (20 atoms): 41 s (300 k-points) and 62 s (616 k-points) on 16 vCPUs (Intel Xeon).", "Our DFT code, r²SCAN single point (20 atoms, 300 k-points): 26 s on 16 vCPUs (AMD EPYC).", "Together these used 34 vCPU-minutes."]}}